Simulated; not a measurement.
{"material": "Ni₂Ga₃ on O-terminated diamond(001)", "family": "contacts to diamond", "design": {"semiconductor": "diamond", "face": "(001)", "contact": "Ni2Ga3", "termination": "O"}, "name": "Ni₂Ga₃ on O-terminated diamond(001)", "semiconductor": "diamond", "semiconductor_face": "(001)", "contact": "Ni2Ga3", "contact_structure": "relaxed from COD 7221118", "contact_space_group": "P-3m1", "spin": "none, so any magnetic order is left out", "terminating_element": "O", "segregated_element": null, "method": "Periodic cells of alternating semiconductor and contact, each with two interfaces and its own orientation of the contact, which takes the strain. The learned potential PET-MAD chose each cell's endings and arrangement. Our DFT code then relaxed all but the semiconductor's middle in r²SCAN (PAW, 480 eV). A barrier joins r²SCAN's Fermi level to the bulk's HSE06 band edges through the electrostatic potential in that middle, with spin–orbit coupling in the valence edge. It and the interface energy are means of the cell's two interfaces. The interface energy is against the bulk semiconductor and the strained contact, whose strain energy is the learned potential's, at the chemical potentials given, which are in the middle of any range that is left free, and against the pure element for any added atoms. That with no reservoir has each cell at the potentials that favour it least, of those that the two crystals allow. A relaxation has settled once its forces are under 0.12 eV/Å and the next step promises under 0.03 eV, or once they are under 0.35 eV/Å and two steps have gained under 0.03 eV.", "check_against_measurements": {"summary": "This method failed its comparison with measurements on such contacts. Against published hole barriers of 38 contacts on bare or terminated diamond, it was 0.62 eV off (root mean square), and 0.31 eV too high on average. The difference between two contacts or terminations was 0.66 eV off, which ties with the 0.67 eV of predicting none. Compounds and interface energies are unchecked. That comparison came before terminated faces were made to keep their order, and a rerun of most of those cases was no better. The calculated gap is 5.30 eV, against a measured 5.47 (as quoted by Baumann and Nemanich, Journal of Applied Physics 83, 2072, 1998). So these values are this method's, and aren't known to be a real contact's.", "properties": {}}, "notes": ["with one cell, the barrier is that of the arrangement found, and another search could give a different one", "the interface energy includes the added atoms' binding, against their own gas or crystal, so it can be negative", "every interface is clean and at 0 K; the search lets the outer 3 to 4 Å of each crystal mix, which for a reactive metal can take up most or all of the contact, as that may be only 11 Å thick", "the search is short and can miss the lowest arrangement, and the barriers have no image lowering or band bending", "the k-mesh is shifted to leave out the zone's centre, so states at a band's very edge aren't sampled; a negative barrier means that the Fermi level lies in the band, and its size is rough", "VASP supplied the band edges' small steps from the k-mesh to the true extrema, and the spin–orbit shift", "each face has one terminating atom for each of its outer atoms, and the search favoured arrangements that keep that layer on it under the contact"], "electron_barrier_eV": 3.29, "hole_barrier_eV": 2.01, "hse06_band_gap_eV": 5.3, "interface_energy_J_per_m2": -2.19, "interface_energy_with_no_reservoir_J_per_m2": -2.04, "values_are": "means over the cells", "cells_without_a_result": 0, "barrier_standard_error_eV": 0.52, "barrier_standard_error_is": "from the 0.52 eV by which such a contact's cells usually scatter", "chemical_potentials_against_the_elements_eV": {"C": 0.0, "Ni": -0.53, "Ga": -0.35}, "cells": [{"contact_face": "(10-10)", "contact_strains_percent": [3.9, -6.1], "area_angstrom2": 38.0, "formula": "C120Ga26Ni16O12", "electron_barrier_eV": 3.29, "hole_barrier_eV": 2.01, "interface_energy_J_per_m2": -2.19, "rough_electron_barriers_at_the_semiconductors_upper_and_lower_faces_from_the_field_in_its_middle_eV": [3.38, 3.2], "k_mesh": [6, 4, 1], "largest_force_eV_per_angstrom": 0.328, "relaxation_settled": true, "thickest_mixed_layer_angstrom": 0.0, "contact_atoms": 42, "contact_atoms_over_3.6_angstrom_from_the_semiconductors": 36, "structure_from_the_learned_potential": {"lattice_angstrom": [[5.035, 0.0, 0.0], [0.0, 7.553, 0.0], [-0.324, 0.104, 36.386]], "species": ["Ga", "Ga", "Ni", "Ni", "Ni", "Ga", "Ni", "Ga", "Ga", "Ga", "O", "O", "O", "O", "O", "O", "C", "C", "C", "C", "C", "C", "C", "C", "C", "C", "C", "C", "C", "C", "C", "C", "C", "C", "C", "C", "C", "C", "C", "C", "C", "C", "C", "C", "C", "C", "C", "C", "C", "C", "C", "C", "C", "C", "C", "C", "C", "C", "C", "C", "C", "C", "C", "C", "C", "C", "C", "C", "C", "C", "C", "C", "C", "C", "C", "C", "C", "C", "C", "C", "C", "C", "C", "C", "C", "C", "C", "C", "C", "C", "C", "C", "C", "C", "C", "C", "C", "C", "C", "C", "C", "C", "C", "C", "C", "C", "C", "C", "C", "C", "C", "C", "C", "C", "C", "C", "C", "C", "C", "C", "C", "C", "C", "C", "C", "C", "C", "C", "C", "C", "C", "C", "C", "C", "C", "C", "O", "O", "O", "O", "O", "O", "Ga", "Ga", "Ga", "Ga", "Ni", "Ni", "Ni", "Ni", "Ga", "Ga", "Ga", "Ga", "Ga", "Ga", "Ni", "Ni", "Ni", "Ni", "Ga", "Ga", "Ga", "Ga", "Ga", "Ga", "Ni", "Ni", "Ni", "Ni", "Ga", "Ga", "Ga", "Ga"], "cartesian_positions_angstrom": [[0.18, 5.762, -13.843], [0.185, 1.783, -13.84], [2.757, 5.644, -13.842], [2.757, 1.896, -13.836], [1.333, 7.546, -12.89], [3.94, 3.771, -12.84], [1.386, 3.772, -12.802], [2.299, 1.789, -11.517], [2.3, 5.751, -11.519], [5.005, 7.544, -10.974], [3.686, 6.232, -10.233], [3.686, 1.304, -10.231], [1.137, 1.339, -10.074], [1.142, 6.201, -10.073], [2.504, 3.775, -9.706], [5.026, 3.78, -9.649], [3.32, 6.278, -8.876], [3.318, 1.271, -8.871], [3.778, 3.777, -8.842], [1.249, 3.782, -8.834], [1.658, 1.269, -8.805], [1.668, 6.274, -8.808], [3.678, 7.546, -8.054], [3.732, 2.518, -8.016], [3.726, 5.037, -8.015], [1.328, -0.007, -8.004], [1.301, 5.032, -7.975], [1.299, 2.523, -7.982], [5.02, 7.555, -7.202], [5.028, 2.486, -7.151], [5.026, 5.058, -7.149], [2.521, 4.998, -7.06], [2.512, 7.549, -7.054], [2.522, 2.548, -7.07], [5.026, 1.248, -6.255], [5.03, 3.771, -6.249], [5.029, 6.301, -6.261], [2.52, 6.284, -6.201], [2.513, 1.264, -6.196], [2.525, 3.77, -6.181], [3.78, 6.297, -5.343], [1.249, 3.78, -5.332], [1.251, 6.295, -5.341], [1.244, 1.258, -5.337], [3.779, 1.258, -5.334], [3.788, 3.774, -5.325], [1.25, 5.038, -4.444], [1.246, 2.516, -4.448], [1.25, 7.555, -4.451], [3.787, 2.514, -4.442], [3.79, 5.042, -4.447], [3.785, 7.549, -4.45], [2.518, 0.0, -3.561], [2.518, 2.518, -3.561], [2.518, 5.036, -3.561], [0.0, 0.0, -3.561], [0.0, 2.518, -3.561], [0.0, 5.036, -3.561], [2.518, 1.259, -2.67], [2.518, 3.777, -2.67], [2.518, 6.294, -2.67], [0.0, 1.259, -2.67], [0.0, 3.777, -2.67], [5.036, 6.294, -2.67], [3.777, 6.294, -1.78], [3.777, 1.259, -1.78], [3.777, 3.777, -1.78], [1.259, 6.294, -1.78], [1.259, 1.259, -1.78], [1.259, 3.777, -1.78], [3.777, 7.553, -0.89], [3.777, 2.518, -0.89], [3.777, 5.036, -0.89], [1.259, 7.553, -0.89], [1.259, 2.518, -0.89], [1.259, 5.036, -0.89], [0.0, 5.036, 0.0], [0.0, 0.0, 0.0], [0.0, 2.518, 0.0], [2.518, 5.036, 0.0], [2.518, 0.0, 0.0], [2.518, 2.518, 0.0], [0.0, 6.294, 0.89], [0.0, 1.259, 0.89], [0.0, 3.777, 0.89], [2.518, 6.294, 0.89], [2.518, 1.259, 0.89], [2.518, 3.777, 0.89], [1.259, 3.777, 1.78], [1.259, 6.294, 1.78], [1.259, 1.259, 1.78], [3.777, 3.777, 1.78], [3.777, 6.294, 1.78], [3.777, 1.259, 1.78], [1.259, 5.036, 2.67], [1.259, 7.553, 2.67], [1.259, 2.518, 2.67], [3.777, 5.036, 2.67], [3.777, 7.553, 2.67], [3.777, 2.518, 2.67], [2.518, 2.518, 3.561], [2.518, 5.036, 3.561], [2.518, 0.0, 3.561], [5.036, 2.518, 3.561], [5.036, 5.036, 3.561], [5.036, 0.0, 3.561], [2.527, 3.778, 4.446], [5.029, 3.775, 4.445], [5.025, 1.258, 4.446], [2.521, 1.256, 4.457], [2.517, 6.298, 4.454], [5.03, 6.294, 4.457], [1.26, 3.779, 5.299], [1.252, 1.271, 5.313], [1.255, 6.29, 5.322], [3.779, 3.774, 5.36], [3.779, 1.25, 5.377], [3.771, 6.306, 5.377], [1.26, 7.559, 6.174], [1.257, 2.552, 6.177], [1.255, 5.004, 6.186], [3.774, 2.493, 6.27], [3.776, 5.062, 6.269], [3.776, 7.553, 6.323], [2.47, 2.516, 7.112], [2.472, 5.039, 7.115], [0.047, 2.514, 7.116], [0.04, 5.039, 7.125], [2.438, 7.549, 7.15], [0.082, 7.554, 7.154], [2.087, 1.274, 7.957], [2.09, 6.275, 7.966], [-0.0, 3.775, 7.96], [0.435, 1.275, 7.964], [2.515, 3.777, 7.958], [0.438, 6.281, 7.976], [3.779, 3.783, 8.764], [1.264, 3.765, 8.815], [2.541, 1.332, 9.263], [2.538, 6.232, 9.268], [5.03, 1.322, 9.283], [0.019, 6.245, 9.295], [3.777, 7.522, 10.077], [1.268, 1.651, 10.673], [1.299, 5.91, 10.775], [4.9, 3.982, 11.937], [2.375, 3.944, 11.996], [2.416, 0.074, 12.088], [4.916, 7.527, 12.204], [0.989, 2.072, 12.981], [3.541, 1.948, 13.021], [3.45, 5.806, 13.145], [1.646, 3.959, 14.24], [1.392, -0.004, 14.184], [4.9, 2.006, 15.332], [4.866, 5.748, 15.432], [2.402, 1.954, 15.38], [2.418, 5.791, 15.47], [0.932, 3.886, 16.574], [0.931, 0.09, 16.564], [3.47, 3.835, 16.647], [3.484, 0.134, 16.656], [1.688, 5.768, 17.801], [1.67, 1.982, 17.756], [4.92, 3.874, 18.918], [4.913, 0.101, 18.915], [2.438, 3.863, 18.974], [2.441, 0.111, 18.977], [0.952, 5.785, 20.126], [0.955, 1.966, 20.116], [3.517, 5.747, 20.216], [3.522, 2.003, 20.226], [1.881, 0.1, 21.306], [1.68, 3.872, 21.289]]}, "structure_relaxed_in_r2scan": {"lattice_angstrom": [[5.035, 0.0, 0.0], [0.0, 7.553, 0.0], [-0.447, 0.105, 36.35]], "species": ["Ga", "Ga", "Ni", "Ni", "Ni", "Ga", "Ni", "Ga", "Ga", "Ga", "O", "O", "O", "O", "O", "O", "C", "C", "C", "C", "C", "C", "C", "C", "C", "C", "C", "C", "C", "C", "C", "C", "C", "C", "C", "C", "C", "C", "C", "C", "C", "C", "C", "C", "C", "C", "C", "C", "C", "C", "C", "C", "C", "C", "C", "C", "C", "C", "C", "C", "C", "C", "C", "C", "C", "C", "C", "C", "C", "C", "C", "C", "C", "C", "C", "C", "C", "C", "C", "C", "C", "C", "C", "C", "C", "C", "C", "C", "C", "C", "C", "C", "C", "C", "C", "C", "C", "C", "C", "C", "C", "C", "C", "C", "C", "C", "C", "C", "C", "C", "C", "C", "C", "C", "C", "C", "C", "C", "C", "C", "C", "C", "C", "C", "C", "C", "C", "C", "C", "C", "C", "C", "C", "C", "C", "C", "O", "O", "O", "O", "O", "O", "Ga", "Ga", "Ga", "Ga", "Ni", "Ni", "Ni", "Ni", "Ga", "Ga", "Ga", "Ga", "Ga", "Ga", "Ni", "Ni", "Ni", "Ni", "Ga", "Ga", "Ga", "Ga", "Ga", "Ga", "Ni", "Ni", "Ni", "Ni", "Ga", "Ga", "Ga", "Ga"], "cartesian_positions_angstrom": [[0.253, 5.749, -13.922], [0.258, 1.807, -13.922], [2.839, 5.654, -13.864], [2.841, 1.902, -13.858], [1.401, 7.552, -12.94], [4.021, 3.778, -12.886], [1.468, 3.778, -12.837], [2.323, 1.782, -11.56], [2.327, 5.772, -11.561], [5.016, 7.555, -11.072], [3.701, 6.247, -10.225], [3.698, 1.308, -10.223], [1.168, 1.332, -10.094], [1.172, 6.225, -10.094], [2.491, 3.775, -9.719], [5.022, 3.779, -9.649], [3.328, 6.284, -8.89], [3.325, 1.273, -8.888], [3.769, 3.778, -8.856], [1.252, 3.777, -8.841], [1.667, 1.276, -8.832], [1.669, 6.28, -8.831], [3.689, 7.556, -8.066], [3.733, 2.515, -8.024], [3.734, 5.04, -8.023], [1.334, 0.002, -8.024], [1.3, 5.037, -7.99], [1.304, 2.519, -7.988], [5.03, 7.558, -7.218], [5.032, 2.49, -7.158], [5.032, 5.068, -7.155], [2.524, 5.005, -7.067], [2.518, 7.555, -7.061], [2.527, 2.552, -7.063], [5.027, 1.249, -6.265], [5.033, 3.778, -6.256], [5.04, 6.312, -6.266], [2.523, 6.292, -6.205], [2.518, 1.264, -6.202], [2.526, 3.78, -6.183], [3.788, 6.295, -5.345], [1.251, 3.776, -5.335], [1.258, 6.298, -5.34], [1.249, 1.257, -5.342], [3.78, 1.254, -5.339], [3.791, 3.777, -5.328], [1.249, 5.036, -4.449], [1.25, 2.518, -4.449], [1.254, 7.555, -4.45], [3.786, 2.514, -4.448], [3.786, 5.04, -4.447], [3.781, 7.55, -4.45], [2.518, 0.0, -3.561], [2.518, 2.518, -3.561], [2.518, 5.036, -3.561], [0.0, 0.0, -3.561], [0.0, 2.518, -3.561], [0.0, 5.036, -3.561], [2.518, 1.259, -2.67], [2.518, 3.777, -2.67], [2.518, 6.294, -2.67], [0.0, 1.259, -2.67], [0.0, 3.777, -2.67], [5.036, 6.294, -2.67], [3.777, 6.294, -1.78], [3.777, 1.259, -1.78], [3.777, 3.777, -1.78], [1.259, 6.294, -1.78], [1.259, 1.259, -1.78], [1.259, 3.777, -1.78], [3.777, 7.553, -0.89], [3.777, 2.518, -0.89], [3.777, 5.036, -0.89], [1.259, 7.553, -0.89], [1.259, 2.518, -0.89], [1.259, 5.036, -0.89], [0.0, 5.036, 0.0], [0.0, 0.0, 0.0], [0.0, 2.518, 0.0], [2.518, 5.036, 0.0], [2.518, 0.0, 0.0], [2.518, 2.518, 0.0], [0.0, 6.294, 0.89], [0.0, 1.259, 0.89], [0.0, 3.777, 0.89], [2.518, 6.294, 0.89], [2.518, 1.259, 0.89], [2.518, 3.777, 0.89], [1.259, 3.777, 1.78], [1.259, 6.294, 1.78], [1.259, 1.259, 1.78], [3.777, 3.777, 1.78], [3.777, 6.294, 1.78], [3.777, 1.259, 1.78], [1.259, 5.036, 2.67], [1.259, 7.553, 2.67], [1.259, 2.518, 2.67], [3.777, 5.036, 2.67], [3.777, 7.553, 2.67], [3.777, 2.518, 2.67], [2.518, 2.518, 3.561], [2.518, 5.036, 3.561], [2.518, 0.0, 3.561], [5.036, 2.518, 3.561], [5.036, 5.036, 3.561], [5.036, 0.0, 3.561], [2.525, 3.777, 4.448], [5.03, 3.777, 4.447], [5.032, 1.256, 4.452], [2.521, 1.257, 4.454], [2.522, 6.296, 4.453], [5.03, 6.296, 4.454], [1.259, 3.777, 5.304], [1.258, 1.263, 5.317], [1.258, 6.293, 5.316], [3.778, 3.774, 5.368], [3.778, 1.246, 5.373], [3.776, 6.306, 5.377], [1.256, 7.554, 6.174], [1.26, 2.549, 6.18], [1.262, 5.007, 6.179], [3.779, 2.486, 6.267], [3.779, 5.063, 6.269], [3.777, 7.554, 6.325], [2.479, 2.512, 7.114], [2.478, 5.039, 7.118], [0.043, 2.515, 7.119], [0.047, 5.04, 7.118], [2.437, 7.554, 7.15], [0.08, 7.552, 7.16], [2.089, 1.274, 7.965], [2.09, 6.28, 7.973], [0.002, 3.778, 7.96], [0.433, 1.275, 7.974], [2.514, 3.774, 7.959], [0.434, 6.279, 7.98], [3.778, 3.778, 8.762], [1.262, 3.772, 8.817], [2.538, 1.32, 9.26], [2.52, 6.236, 9.269], [5.039, 1.317, 9.282], [0.015, 6.242, 9.284], [3.774, 7.511, 10.096], [1.277, 1.704, 10.698], [1.277, 5.902, 10.829], [4.852, 3.962, 11.98], [2.326, 3.903, 11.966], [2.397, 0.084, 12.08], [4.904, 7.548, 12.195], [0.964, 2.058, 13.022], [3.518, 1.928, 13.058], [3.443, 5.804, 13.123], [1.624, 3.971, 14.223], [1.398, -0.001, 14.187], [4.878, 2.016, 15.338], [4.859, 5.742, 15.384], [2.377, 1.973, 15.359], [2.399, 5.79, 15.437], [0.909, 3.886, 16.567], [0.902, 0.093, 16.539], [3.446, 3.856, 16.623], [3.452, 0.122, 16.614], [1.661, 5.774, 17.764], [1.663, 1.985, 17.721], [4.897, 3.883, 18.889], [4.888, 0.107, 18.866], [2.402, 3.871, 18.921], [2.396, 0.115, 18.932], [0.916, 5.798, 20.099], [0.916, 1.971, 20.086], [3.471, 5.756, 20.133], [3.475, 2.008, 20.139], [1.87, 0.109, 21.247], [1.677, 3.88, 21.218]]}}], "notes_on_the_results": {"notes": ["the search could add or remove atoms at the chemical potentials given, as if from a reservoir, and the interface energy includes what that gained; had the two crystals been their only source, with pure elements left over, the same cells would give −2.04 J/m², or less if those elements reacted in turn"]}, "run_times": ["structure search with the learned potential PET-MAD (174 atoms): 1,415 s on 16 vCPUs (AMD EPYC).", "r²SCAN relaxation in our DFT code (174 atoms): 471 s on 16 vCPUs (AMD EPYC).", "r²SCAN single point in our DFT code (174 atoms): 449 s on 16 vCPUs (AMD EPYC)."]}